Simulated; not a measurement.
{"formula": "TaSe2", "space_group": "R3m", "property": "effective masses", "method": {"name": "HSE06 without spin–orbit coupling or phonons, as the bare bands' conductivity masses, averaged over each edge's carriers at 300 K", "program": "dft"}, "notes": ["The magnetic cell is 4 times as large as the crystal's primitive cell. That folds the bands, so the next band can be the same one, brought from another wavevector.", "The masses are averaged over any magnetic domains, with the moments held in their order, which a real crystal may have lost at 300 K.", "Holes at 300 K, from the DFT code's levels in HSE06, without spin–orbit coupling, which isn't set up here for magnets. The sums are on a k-mesh of 3,456 points, which is filled where there are carriers. HSE06's levels were found at 686 distinct points, and give a gap of 0.44 eV.", "The remaining notes are on the crystal's structure and ground state.", "The ground state's two gaps alone don't show whether spin–orbit coupling has inverted the bands.", "The magnetic orders were compared without spin–orbit coupling, which is strong on Ta, and can change which is lowest.", "r²SCAN+rVV10 can choose the wrong magnetic order, or give one to a crystal that really has none."], "caution": "Some of these results are doubtful; see the notes after them.", "values": {"electron_mass_mₑ": 1.9, "electron_mass_in_the_lightest_direction_mₑ": 1.4, "electron_mass_in_the_heaviest_direction_mₑ": 8.3, "electron_density_of_states_mass_mₑ": 3.6, "effective_density_of_conduction_states_at_300_K_per_cm3": 1.7e+20, "hole_mass_mₑ": 1.2, "hole_mass_in_the_lightest_direction_mₑ": 0.9, "hole_mass_in_the_heaviest_direction_mₑ": 5.7, "hole_density_of_states_mass_mₑ": 3.2, "effective_density_of_valence_states_at_300_K_per_cm3": 1.4e+20}, "structure": {"cell": {"a": 3.452, "c": 19.481}, "sites": [["Ta", "3a", 0, 0, 0], ["Se", "3a", 0, 0, 0.2479], ["Se", "3a", 0, 0, 0.419]], "relaxed_in": "r²SCAN+rVV10", "starting_structure": "a calculated one from the Materials Project"}, "ground_state": {"method": "r²SCAN+rVV10", "program": "dft", "energy_above_hull_meV_per_atom": 0, "magnetic_order": "antiferromagnetic"}, "notes_on_the_results": {"notes": ["Electrons at 300 K, from the DFT code's levels in HSE06, without spin–orbit coupling, which isn't set up here for magnets. The sums are on a k-mesh of 4,480 points, which is filled where there are carriers. HSE06's levels were found at 1,330 distinct points, and give a gap of 0.45 eV.", "Over all their valleys, the conductivity mass is 1.38 mₑ in the ab plane and 8.35 along c, with a harmonic mean of 1.91. The density-of-states mass is 3.63 mₑ, and so the complexity factor is 2.6, which is that mass over the conductivity mass's harmonic mean in all three directions, both unrounded, to the power 3/2. Among the calculated states within 0.1 eV of the edge and the valleys within 0.2 eV, the next band of its spin lies at least 0.23 eV higher at the same wavevector.", "HSE06 can misplace one valley against another by 0.1 eV. The assured values, the least that are left with any one moved that far, though none beyond 0.2 eV is moved towards the edge, are 1.74 mₑ for the density-of-states mass and 2.0 for the complexity factor. With such a move either way, of the farther valleys too, or with none, the conductivity mass is estimated at 0.80 to 2.11 mₑ in whichever direction is then lightest, and 4.13 to 16.4 in the heaviest.", "The least direct gap is only 0.56 eV. Light masses often go nearly as that gap, and then share HSE06's error in it. Their mean at 300 K can be well above the mass at the edge itself.", "Over all their valleys, the conductivity mass is 0.90 mₑ in the ab plane and 5.71 along c, with a harmonic mean of 1.25. The density-of-states mass is 3.19 mₑ, and so the complexity factor is 4.1, which is that mass over the conductivity mass's harmonic mean in all three directions, both unrounded, to the power 3/2. Among the calculated states within 0.1 eV of the edge, the next band of its spin lies at least 0.24 eV lower at the same wavevector.", "Spin–orbit coupling, which is left out, takes much of r²SCAN+rVV10's gap, so the real masses may be far from these, and even several times lighter.", "HSE06's run for the gap ends with other moments than the ground state's: the moment on one Ta goes from 0.12 to 0.44 μB.", "HSE06 can hold up moments and open a false gap in a compound of a 4d or 5d metal that is really a metal, as many ruthenates and molybdates are.", "The remaining notes are on the crystal's structure and ground state.", "In its magnetic order, a distortion shifts atoms by up to 0.01 Å, which is averaged out in the structure that is given.", "Calculated moments can open a gap as narrow as this crystal's in one that is really a metal, as r²SCAN's do in TaSe₂, though a real gap may also be wider."], "on_the_method": {"known_error": "We have no test on magnets or on so narrow a gap, and in our tests on 15 crystals without moments and with gaps over 1 eV, HSE06's electron masses were typically 10% from the measured ones, while holes' are less sure."}}, "run_times": {"this_property": ["HSE06 single point with band energies, 186 runs (12 atoms, 36 k-points, spin-polarised): from 5.3 min (bands at 3 k-points) to 25 min (bands at 11 k-points) on 16 vCPUs, summing to 33 h.", "PBEsol+U single point (12 atoms, 15 k-points, spin-polarised): 15 s on 4 vCPUs (Intel Xeon).", "HSE06 single point (12 atoms, 36 k-points, spin-polarised): 3.1 min on 16 vCPUs (Intel Xeon).", "Together these used 529 vCPU-hours."]}}